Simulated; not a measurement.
{"formula": "MnSn2O6", "space_group": "P4_2/mnm", "property": "effective masses", "method": {"name": "r²SCAN+U without spin–orbit coupling or phonons, as the bare bands' conductivity masses, averaged over each edge's carriers at 300 K", "program": "The DFT code and BoltzTraP2 26.3.1", "known_error": "We have no test on magnets, whose masses depend strongly on the functional and the U."}, "notes": ["A carrier's mass is the harmonic mean over directions.", "The distance to the next band is the least at one k-point, among the states within 0.1 eV of the edge.", "A density-of-states mass is that of one band with both spins which would hold as many carriers.", "The moments are held in their order, which a real crystal may have lost at 300 K. Another order, even of nearly the same energy, can halve or double a heavy mass.", "Values are capped at 50 mₑ. A heavier mass is only rough, and the interpolation's noise can make it far too light.", "These masses can depend strongly on the U, and with the same U two codes differed by a quarter in one of our tests. Real carriers in such a crystal may hop as small polarons, which are left out.", "The remaining notes are on the crystal's structure and ground state.", "In our tests on oxides, the gap in r²SCAN with a U missed measured ones by 0.5 eV on average, and was about as often too wide as too narrow.", "r²SCAN+U can choose the wrong magnetic order, or give one to a crystal that really has none."], "caution": "Some of these results are doubtful; see the notes after them.", "values": {"electron_mass_mₑ": 0.7, "electron_masses_by_direction_mₑ": {"in the ab plane": 0.47, "along c": "over 50"}, "electron_density_of_states_mass_mₑ": 2.1, "effective_density_of_conduction_states_at_300_K_per_cm3": 7.9e+19, "conduction_bottom_at": "A", "distance_to_the_next_conduction_band_of_its_spin_eV": 0.0, "distance_to_the_conduction_bottom_of_the_other_spin_eV": 1.01, "hole_mass_mₑ": 1.6, "hole_masses_by_direction_mₑ": {"in the ab plane": 1.5, "along c": 1.9}, "hole_density_of_states_mass_mₑ": 1.0, "effective_density_of_valence_states_at_300_K_per_cm3": 2.5e+19, "valence_top_at": "Γ", "distance_to_the_next_valence_band_of_its_spin_eV": 0.35, "distance_to_the_valence_top_of_the_other_spin_eV": 0.11}, "structure": {"cell": {"a": 4.641, "c": 9.306}, "sites": [["Mn", "2a", 0, 0, 0], ["Sn", "4e", 0, 0, 0.3339], ["O", "4f", 0.2928, 0.2928, 0], ["O", "8j", 0.3123, 0.3123, 0.3425]], "relaxed_in": "r²SCAN+U (U = 1.7 eV on Mn)", "starting_structure": "a calculated one from the Alexandria database"}, "ground_state": {"method": "r²SCAN+U", "program": "dft", "energy_above_hull_meV_per_atom": 40, "magnetic_order": "ferromagnetic"}, "notes_on_the_results": {"notes": ["Electrons, whose edge lies at A: 0.47 mₑ in the ab plane and over 58 along c, with a harmonic mean of 0.70. Their density-of-states mass, that of one band with both spins which would hold as many carriers as all their valleys do, is 2.15 mₑ. Two bands of one spin meet at the edge. The other spin's edge lies about 1.01 eV higher.", "HSE06 puts the conduction bottom at M, so the electrons' masses may differ from these.", "The gap of these bands, 1.32 eV, is well under HSE06's, 2.44, but HSE06 can overstate the gaps of such compounds, so either may be the nearer."]}, "run_times": {"this_property": ["r²SCAN+U single point with band energies, 7 runs (18 atoms, 256 k-points, spin-polarised): from 15 s (bands at 40 k-points) to 29 s (bands at 251 k-points) on 16 vCPUs, summing to 3.0 min.", "BoltzTraP2, band interpolation and Boltzmann transport (18 atoms, 6 bands, 657 irreducible k-points): 21 s on 4 vCPUs (AMD EPYC).", "Together these used 49 vCPU-minutes."]}}